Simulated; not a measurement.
{"formula": "PdPS", "space_group": "Pbcn", "property": "infrared spectrum", "method": {"name": "r²SCAN+rVV10, from the harmonic vibrations at Γ and the Born charges, with the response to a field in r²SCAN", "program": "dft", "known_error": "In our tests of r²SCAN on 200 measured infrared and Raman lines of 41 crystals, half of the frequencies were within 1.6% and nine in ten within 7%, soft ones worst, but no intensity was compared with a measurement."}, "notes": ["By symmetry, the optical modes are 9Ag + 9B1g + 9B2g + 9B3g, seen in Raman spectra alone; 8B1u + 8B2u + 8B3u, seen in infrared spectra alone; and 9Au, seen in neither.", "Only a few kinds of bond are examined in naming a mode's motion, so it may also stretch others.", "The lines are at their harmonic, transverse frequencies. Stability away from Γ wasn't calculated. Intensities are areas, averaged over directions and for a mole of the formula as it's written. A relative one has the largest as 100, and is null where symmetry forbids the line. Brackets give the direction of the field that is absorbed. Only the main shares of the kinetic energy are given."], "caution": "Some of these results are doubtful; see the notes after them.", "structure": {"cell": {"a": 13.397, "b": 5.686, "c": 5.705}, "sites": [["Pd", "8d", 0.1128, 0.2468, 0.1588], ["P", "8d", 0.0815, 0.1305, 0.7811], ["S", "8d", 0.1525, 0.364, 0.5455]], "relaxed_in": "r²SCAN+rVV10", "starting_structure": "a calculated one from the Materials Project"}, "values": {"infrared_active_lines": 24, "strongest_line_cm-1": 482, "its_intensity_km_per_mol": 116, "total_intensity_km_per_mol": 497, "highest_polar_longitudinal_frequency_cm-1": 491, "lines": [{"frequency_cm-1": 18, "symmetry": "B3u (∥ a)", "relative_intensity": 0, "raman_active": false, "kinetic_energy": "Pd 64%, S 18%, P 18%"}, {"frequency_cm-1": 24, "symmetry": "Au", "relative_intensity": null, "raman_active": false, "kinetic_energy": "Pd 64%, P 18%, S 18%"}, {"frequency_cm-1": 49, "symmetry": "B1u (∥ c)", "relative_intensity": 0, "raman_active": false, "kinetic_energy": "Pd 77%"}, {"frequency_cm-1": 54, "symmetry": "B3g", "relative_intensity": null, "raman_active": true, "kinetic_energy": "Pd 70%, S 18%"}, {"frequency_cm-1": 57, "symmetry": "B1g", "relative_intensity": null, "raman_active": true, "kinetic_energy": "Pd 73%, S 16%"}, {"frequency_cm-1": 69, "symmetry": "Ag", "relative_intensity": null, "raman_active": true, "kinetic_energy": "Pd 68%, S 19%"}, {"frequency_cm-1": 70, "symmetry": "B2g", "relative_intensity": null, "raman_active": true, "kinetic_energy": "Pd 70%, S 18%"}, {"frequency_cm-1": 104, "symmetry": "Ag", "relative_intensity": null, "raman_active": true, "kinetic_energy": "Pd 90%"}, {"frequency_cm-1": 105, "symmetry": "B2g", "relative_intensity": null, "raman_active": true, "kinetic_energy": "Pd 87%"}, {"frequency_cm-1": 106, "symmetry": "B2u (∥ b)", "relative_intensity": 2, "raman_active": false, "kinetic_energy": "Pd 98%"}, {"frequency_cm-1": 106, "symmetry": "B3g", "relative_intensity": null, "raman_active": true, "kinetic_energy": "Pd 92%"}, {"frequency_cm-1": 107, "symmetry": "Au", "relative_intensity": null, "raman_active": false, "kinetic_energy": "Pd 98%"}, {"frequency_cm-1": 109, "symmetry": "B1g", "relative_intensity": null, "raman_active": true, "kinetic_energy": "Pd 90%"}, {"frequency_cm-1": 155, "symmetry": "B3u (∥ a)", "relative_intensity": 2, "raman_active": false, "kinetic_energy": "Pd 66%, S 25%"}, {"frequency_cm-1": 164, "symmetry": "B3g", "relative_intensity": null, "raman_active": true, "kinetic_energy": "S 35%, P 34%, Pd 31%"}, {"frequency_cm-1": 165, "symmetry": "B1u (∥ c)", "relative_intensity": 3, "raman_active": false, "kinetic_energy": "Pd 68%, S 23%"}, {"frequency_cm-1": 166, "symmetry": "B1g", "relative_intensity": null, "raman_active": true, "kinetic_energy": "Pd 38%, S 35%, P 26%"}, {"frequency_cm-1": 169, "symmetry": "B2g", "relative_intensity": null, "raman_active": true, "kinetic_energy": "Pd 74%, S 20%"}, {"frequency_cm-1": 171, "symmetry": "Ag", "relative_intensity": null, "raman_active": true, "kinetic_energy": "Pd 75%, S 18%"}, {"frequency_cm-1": 173, "symmetry": "Au", "relative_intensity": null, "raman_active": false, "kinetic_energy": "Pd 60%, S 38%"}, {"frequency_cm-1": 174, "symmetry": "B2u (∥ b)", "relative_intensity": 1, "raman_active": false, "kinetic_energy": "Pd 63%, S 35%"}, {"frequency_cm-1": 183, "symmetry": "B3g", "relative_intensity": null, "raman_active": true, "kinetic_energy": "Pd 52%, P 27%, S 21%"}, {"frequency_cm-1": 184, "symmetry": "B1g", "relative_intensity": null, "raman_active": true, "kinetic_energy": "Pd 45%, P 29%, S 26%"}, {"frequency_cm-1": 209, "symmetry": "B3u (∥ a)", "relative_intensity": 0, "raman_active": false, "kinetic_energy": "Pd 48%, P 30%, S 22%"}, {"frequency_cm-1": 211, "symmetry": "B2u (∥ b)", "relative_intensity": 9, "raman_active": false, "kinetic_energy": "S 67%, Pd 27%"}, {"frequency_cm-1": 212, "symmetry": "Au", "relative_intensity": null, "raman_active": false, "kinetic_energy": "S 64%, Pd 30%"}, {"frequency_cm-1": 212, "symmetry": "B1u (∥ c)", "relative_intensity": 9, "raman_active": false, "kinetic_energy": "P 56%, S 25%, Pd 18%"}, {"frequency_cm-1": 214, "symmetry": "B2g", "relative_intensity": null, "raman_active": true, "kinetic_energy": "S 75%"}, {"frequency_cm-1": 221, "symmetry": "Ag", "relative_intensity": null, "raman_active": true, "kinetic_energy": "S 79%"}, {"frequency_cm-1": 223, "symmetry": "B1g", "relative_intensity": null, "raman_active": true, "kinetic_energy": "S 51%, P 44%"}, {"frequency_cm-1": 228, "symmetry": "B3g", "relative_intensity": null, "raman_active": true, "kinetic_energy": "S 56%, P 37%"}, {"frequency_cm-1": 228, "symmetry": "B1u (∥ c)", "relative_intensity": 0, "raman_active": false, "kinetic_energy": "S 66%, Pd 26%"}, {"frequency_cm-1": 236, "symmetry": "B3u (∥ a)", "relative_intensity": 9, "raman_active": false, "kinetic_energy": "S 60%, P 27%"}, {"frequency_cm-1": 279, "symmetry": "Ag", "relative_intensity": null, "raman_active": true, "kinetic_energy": "S 49%, Pd 26%, P 25%"}, {"frequency_cm-1": 286, "symmetry": "B2g", "relative_intensity": null, "raman_active": true, "kinetic_energy": "S 50%, Pd 25%, P 25%"}, {"frequency_cm-1": 293, "symmetry": "Au", "relative_intensity": null, "raman_active": false, "kinetic_energy": "S 52%, P 29%, Pd 19%"}, {"frequency_cm-1": 295, "symmetry": "B2u (∥ b)", "relative_intensity": 34, "raman_active": false, "kinetic_energy": "S 51%, P 28%, Pd 21%"}, {"frequency_cm-1": 296, "symmetry": "B1g", "relative_intensity": null, "raman_active": true, "kinetic_energy": "P 44%, S 36%, Pd 20%"}, {"frequency_cm-1": 297, "symmetry": "B3g", "relative_intensity": null, "raman_active": true, "kinetic_energy": "P 47%, S 33%, Pd 20%"}, {"frequency_cm-1": 319, "symmetry": "B1u (∥ c)", "relative_intensity": 43, "raman_active": false, "kinetic_energy": "P 55%, S 24%, Pd 21%"}, {"frequency_cm-1": 322, "symmetry": "B3u (∥ a)", "relative_intensity": 0, "raman_active": false, "kinetic_energy": "P 56%, S 23%, Pd 21%"}, {"frequency_cm-1": 338, "symmetry": "B1u (∥ c)", "relative_intensity": 4, "raman_active": false, "kinetic_energy": "S 77%, Pd 22%"}, {"frequency_cm-1": 338, "symmetry": "Ag", "relative_intensity": null, "raman_active": true, "kinetic_energy": "S 76%, Pd 22%"}, {"frequency_cm-1": 341, "symmetry": "B3u (∥ a)", "relative_intensity": 0, "raman_active": false, "kinetic_energy": "S 80%, Pd 19%"}, {"frequency_cm-1": 342, "symmetry": "B2g", "relative_intensity": null, "raman_active": true, "kinetic_energy": "S 78%, Pd 21%"}, {"frequency_cm-1": 345, "symmetry": "B2u (∥ b)", "relative_intensity": 4, "raman_active": false, "kinetic_energy": "S 72%, Pd 23%"}, {"frequency_cm-1": 346, "symmetry": "Au", "relative_intensity": null, "raman_active": false, "kinetic_energy": "S 71%, Pd 24%"}, {"frequency_cm-1": 348, "symmetry": "B3g", "relative_intensity": null, "raman_active": true, "kinetic_energy": "S 73%, Pd 23%"}, {"frequency_cm-1": 349, "symmetry": "B1g", "relative_intensity": null, "raman_active": true, "kinetic_energy": "S 71%, Pd 23%"}, {"frequency_cm-1": 382, "symmetry": "B2g", "relative_intensity": null, "raman_active": true, "kinetic_energy": "P 86%"}, {"frequency_cm-1": 383, "symmetry": "Ag", "relative_intensity": null, "raman_active": true, "kinetic_energy": "P 85%"}, {"frequency_cm-1": 391, "symmetry": "B3u (∥ a)", "relative_intensity": 0, "raman_active": false, "kinetic_energy": "P 88%"}, {"frequency_cm-1": 391, "symmetry": "B1u (∥ c)", "relative_intensity": 58, "raman_active": false, "kinetic_energy": "P 87%"}, {"frequency_cm-1": 425, "symmetry": "B2u (∥ b)", "relative_intensity": 56, "raman_active": false, "kinetic_energy": "P 84%"}, {"frequency_cm-1": 426, "symmetry": "Au", "relative_intensity": null, "raman_active": false, "kinetic_energy": "P 85%"}, {"frequency_cm-1": 437, "symmetry": "B3g", "relative_intensity": null, "raman_active": true, "kinetic_energy": "P 83%"}, {"frequency_cm-1": 438, "symmetry": "B1g", "relative_intensity": null, "raman_active": true, "kinetic_energy": "P 83%"}, {"frequency_cm-1": 443, "symmetry": "B2g", "relative_intensity": null, "raman_active": true, "kinetic_energy": "P 80%, S 18%"}, {"frequency_cm-1": 443, "symmetry": "Ag", "relative_intensity": null, "raman_active": true, "kinetic_energy": "P 79%, S 19%"}, {"frequency_cm-1": 451, "symmetry": "B3u (∥ a)", "relative_intensity": 16, "raman_active": false, "kinetic_energy": "P 53%, S 47%", "motion": "stretches P–S"}, {"frequency_cm-1": 452, "symmetry": "B1u (∥ c)", "relative_intensity": 75, "raman_active": false, "kinetic_energy": "P 53%, S 47%", "motion": "stretches P–S"}, {"frequency_cm-1": 464, "symmetry": "Au", "relative_intensity": null, "raman_active": false, "kinetic_energy": "P 86%"}, {"frequency_cm-1": 469, "symmetry": "B2u (∥ b)", "relative_intensity": 0, "raman_active": false, "kinetic_energy": "P 90%"}, {"frequency_cm-1": 478, "symmetry": "B1g", "relative_intensity": null, "raman_active": true, "kinetic_energy": "P 55%, S 45%", "motion": "stretches P–S"}, {"frequency_cm-1": 479, "symmetry": "Ag", "relative_intensity": null, "raman_active": true, "kinetic_energy": "P 78%, S 21%", "motion": "stretches P–S and P–P"}, {"frequency_cm-1": 481, "symmetry": "B3g", "relative_intensity": null, "raman_active": true, "kinetic_energy": "P 54%, S 45%", "motion": "stretches P–S"}, {"frequency_cm-1": 482, "symmetry": "B2g", "relative_intensity": null, "raman_active": true, "kinetic_energy": "P 77%, S 22%", "motion": "stretches P–S and P–P"}, {"frequency_cm-1": 482, "symmetry": "B2u (∥ b)", "relative_intensity": 100, "raman_active": false, "kinetic_energy": "P 66%, S 34%", "motion": "stretches P–S"}, {"frequency_cm-1": 483, "symmetry": "Au", "relative_intensity": null, "raman_active": false, "kinetic_energy": "P 69%, S 31%", "motion": "stretches P–S"}]}, "ground_state": {"method": "r²SCAN+rVV10", "program": "dft", "energy_above_hull_meV_per_atom": 0, "magnetic_order": "none"}, "notes_on_the_results": {"notes": ["The Born charges, as means over directions and each element's atoms, are −0.73 for Pd, 1.65 for P and −0.91 for S. A line's dipole needn't follow from the mean Born charges, since their principal values run from −1.24 to 0.11 for Pd, from 0.38 to 3.07 for P and from −1.46 to −0.33 for S.", "The lowest vibration at Γ, at 18 cm⁻¹, is too near zero to tell whether the crystal would distort.", "The remaining notes are on the crystal's structure and ground state.", "Learned potentials relaxed some other structures of this formula and put them higher, and DFT didn't calculate them, so one may still be lower.", "At its size, the gap in r²SCAN+rVV10 is typically 20 to 40% too narrow, by our tests, and can be under half the real one."]}, "run_times": {"this_property": ["r²SCAN+rVV10 finite-difference Γ-point phonons with their ground state (24 atoms, 60 k-points): 8.4 min on 16 vCPUs (Intel Xeon).", "r²SCAN DFPT permittivity and Born charges with their ground state (24 atoms, 60 k-points, further k-points of its own for the field's response): 7.1 min on 4 vCPUs (Intel Xeon Platinum 8375C).", "Together these used 2.7 vCPU-hours."]}}